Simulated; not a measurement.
{"property": "core-level binding energies and their shifts (XPS)", "surface": "hydroxylated β-Ga₂O₃(010), with 5.8 terminal OH and 5.8 bridging OH per nm²", "species": "HBr (hydrogen bromide), after a reaction on the surface. It is split into Br (bonded to the surface's Ga) and H (bonded to the surface's O). Within the adsorbate 1 Br–H bond opened.", "structure_from": "r²SCAN+rVV10 in our DFT code relaxed it, after a search with a learned potential. That search was for the whole adsorbate and met this product on the way, so other products may lie lower, and the barrier to it wasn't calculated. In that functional it lies at -1.54 eV from the clean slab and the free adsorbate.", "series": ["Core levels of the products of the adsorption of the hydrides of Ge, As, Se and Br on hydroxylated β-Ga₂O₃(010), with 5.8 terminal OH and 5.8 bridging OH per nm², changing the element", "Core levels of the products of the adsorption of the hydrogen halides on hydroxylated β-Ga₂O₃(010), with 5.8 terminal OH and 5.8 bridging OH per nm², changing the halogen", "Core levels of the products of the adsorption of HBr on hydroxylated crystalline oxides, changing the oxide", "Core levels of the products of the adsorption of HBr on β-Ga₂O₃(010), changing how the surface is ended"], "slab": "The slab was cut from the bulk crystal, with 6 planes, of which the lowest 2 are held. Water was split on it, at places that were sought with the learned potential PET-MAD and ranked in r²SCAN+rVV10. Its back has the same ending, which is held too. Here its cell has 33 H, 88 O, 48 Ga and Br in all, on 1.37 nm², which makes 0.73 of the added species per nm². The clean face is metastable, as a rearranged form of a slab of 168 atoms lies about 0.9 eV lower in r²SCAN+rVV10.", "definition": "A binding energy is the energy that takes one electron out of that atom's core shell, with the other electrons relaxed and the nuclei held, as in the main line of an X-ray photoelectron spectrum (XPS). It counts from the clean face's vacuum level, with the substrate's own lines held where they are on the clean face, as spectra are aligned in practice. A measured spectrum counts from the sample's Fermi level, and so lies several eV lower, so it's the distances between the lines here, the substrate's included, that compare with one. A shift is this line less the other, so that a positive one is a higher binding energy. Its initial-state part is the change in the depth of the shell's Kohn–Sham level without a hole, and its final-state part is the rest, which is negative where the hole is better screened. Satellites, multiplets and vibrations are left out.", "method": "Plane-wave PAW DFT in VASP 6.6.1, in r²SCAN, HSE06 and PBEsol, all on that one structure, with a cutoff of 450 eV, real-space projectors, Gaussian smearing of 0.05 eV, the Γ point, and the Coulomb kernel cut off across the vacuum. The PAW files are H, O, Ga_d and Br_GW. Each energy is the difference of two self-consistent total energies, with and without the hole (ΔSCF). The hole is spherical and has no spin, and the rest of the core is frozen. The runs have no spin. The electron leaves the slab. Our own classical correction turns the thin slab, with a hole in every cell, into a thick solid with one hole. It treats the hole as a charge in a layered dielectric (after Komsa and Pasquarello, Phys. Rev. Lett. 110, 095505, 2013), whose permittivity is the slab's own answer to a field in r²SCAN. With a hole the bands' fillings are held, with few or no empty bands, so VASP's warnings of too few bands and of their order are expected. The energy is minimised until a step gains under 3 meV, or for at most 16 steps (twice, if those still gain over 30), in PBEsol from the ground state's orbitals, and then in each other functional from the last one's. That aims at the state which grows out of the ground state, though where the hole pulls an empty level down, electrons can drift into it. Charges are Bader's, from critic2, and count the hole's own. They're only a rough guide to a shift, since a hole makes its atom's basin swell, and the border between two atoms of one element moves easily. So a species' gain of Bader electrons overstates what the hole draws from the slab, most of all where its atom is bonded to the surface. A bond here is a distance within about 0.4 Å of the sum of two covalent radii.", "scale": "The calculation gives only differences, so each functional is made to match one measured line of each element, which no shift depends on: Br 3d5/2 at 77.36 eV in HBr gas (as given by Beach, 1985); Ga 2p3/2 at 1116.4 eV from the Fermi level in gallium (as given by the X-Ray Data Booklet), with HSE06 made to match r²SCAN on GaMe3 gas instead; O 1s at 539.9 eV in H2O gas (as given by Ozaki et al., 2016). ", "known_errors": "Our lab check was on OH, water and small molecules on oxides, half of them on TiO₂. r²SCAN missed 14 measured shifts between two lines of one element in one sample by 0.30 eV on average, or 11% of their mean size (HSE06 by 0.31 eV and PBEsol by 0.29 eV), and by 1.1 at most, and had the right sign in 14 of the 14 of 0.2 eV or more. It missed 4 distances between lines of unlike elements by 0.34 eV on average, or 0.16% (HSE06 by 0.26 eV and PBEsol by 0.53 eV), and by 0.5 at most. That met our own marks. It had no case like this one, with such a species on this sort of substrate, so these values' errors may be larger. The scale of Ga is set in a metallic crystal, and carries over to other materials less well. On such scales r²SCAN's binding energies of gases were off from measurements by -0.1 to +0.1 eV for Sn, -1.2 to -0.3 eV for Ti, -1.1 to -0.3 eV for Cr, +0.3 to +0.4 eV for Fe and +0.2 to +0.9 eV for Co (at most 0.3%), and no other element was tested. A distance between such a line and another element's has that error too, and shifts between like compounds should be surer. On the molecules by which we chose the PAW files, r²SCAN's shifts differed on average from those of all-electron PySCF, whose whole core relaxes, by 0.08 eV for Br (3%; 4 molecules; 0.01 eV in the final-state part alone), 0.04 eV for Ga (2%; 4 molecules; 0.29 eV in the final-state part alone) and 0.03 eV for O (2%; 8 molecules; 0.05 eV in the final-state part alone). In tests on a few insulators and semiconductors, a line moved by 0.03 eV on average and 0.16 at most with the holes twice as far apart, at the same coverage (21 holes, in PBEsol); by 0.03 eV on average and 0.10 at most with a thicker slab (9 holes, in PBEsol); by 0.01 eV on average and 0.08 at most with a finer k-mesh (15 holes, in PBEsol); by 0.03 eV on average and 0.13 at most with a cutoff of 600 eV and exact projectors (9 holes, in r²SCAN). Between our thin slabs of one compound, the distance of the substrate's own lines from each other varies by up to about 0.4 eV (0.7 in SrTiO₃). No shift of a surface species from a free molecule was checked against measurements, and such a one also has the error of the face's vacuum level. The lines are for this coverage, and include the field of the species in the other cells. In three PBEsol tests outside metals, a quarter of the coverage moved a line by 0.14 to 0.37 eV, or 14 to 27% of the species' change to the vacuum level. A line also depends on its structure: bonds 0.02 Å shorter moved one molecule's Hf 4f by 0.22 eV.", "substrate": {"about": "Its own lines are of a hole on one atom near the clean slab's middle, which is only 6 Å under its outermost atoms, moved by their initial-state shifts to the mean of that element's atoms there.", "binding_energy_eV": {"Ga 2p3/2": {"r²SCAN": 1122.49, "HSE06": 1122.66, "PBEsol": 1122.23}, "O 1s": {"r²SCAN": 535.74, "HSE06": 535.76, "PBEsol": 535.77}}, "standard_deviation_of_those_atoms'_levels_in_r²SCAN_eV": {"Ga": 0.1, "O": 0.19}, "electronic_permittivity_in_the_slab's_middle_in_r²SCAN": 3.7, "change_of_the_vacuum_level_from_the_clean_face's_in_r²SCAN_eV": 0.36}, "lines": [{"line": "Br 3d5/2", "atom": "Br1", "which_is": "Br, bonded to Ga of the surface", "atoms_like_it_with_itself": 1, "bond_lengths_ang": {"surface Ga": [2.65]}, "hydrogen_bonds": ["accepted from O, 2.47 Å from the H", "accepted from O, 2.39 Å from the H", "accepted from O, 2.32 Å from the H"], "height_over_the_clean_face's_outermost_heavy_atom_ang": 0.4, "binding_energy_eV": {"r²SCAN": 73.68, "HSE06": 73.69, "PBEsol": 73.72}, "shifts": [{"from": "free HBr's Br bonded to H", "eV": {"r²SCAN": -3.68, "HSE06": -3.67, "PBEsol": -3.64}, "initial-state_part_in_r²SCAN_eV": -1.39, "final-state_part_in_r²SCAN_eV": -2.29}], "in_r²SCAN": {"bader_charge_without_and_with_the_hole_e": [-0.66, 0.07], "species'_gain_of_bader_electrons_with_the_hole": 0.27, "correction_for_the_hole's_images_already_included_eV": 2.53}}, {"line": "Ga 2p3/2", "atom": "Ga2", "which_is": "surface Ga bonded to 5 O, and to Br of the species", "atoms_like_it_with_itself": 1, "bond_lengths_ang": {"O": [1.91, 1.91, 1.95, 1.99, 2.13], "species Br": [2.65]}, "height_over_the_clean_face's_outermost_heavy_atom_ang": -1.7, "binding_energy_eV": {"r²SCAN": 1122.5, "HSE06": 1122.66, "PBEsol": 1122.25}, "shifts": [{"from": "the substrate's own line", "eV": {"r²SCAN": 0.01, "HSE06": 0.0, "PBEsol": 0.02}, "initial-state_part_in_r²SCAN_eV": -0.04, "final-state_part_in_r²SCAN_eV": 0.05}], "in_r²SCAN": {"bader_charge_without_and_with_the_hole_e": [1.93, 2.28], "correction_for_the_hole's_images_already_included_eV": 2.35}}, {"line": "O 1s", "atom": "O3", "which_is": "surface O bonded to 2 H and Ga", "atoms_like_it_with_itself": 1, "bond_lengths_ang": {"H": [0.97, 0.99], "Ga": [2.04]}, "hydrogen_bonds": ["donated to Br, 2.32 Å from the H"], "height_over_the_clean_face's_outermost_heavy_atom_ang": -0.2, "binding_energy_eV": {"r²SCAN": 539.36, "HSE06": 539.4, "PBEsol": 539.14}, "shifts": [{"from": "the substrate's own line", "eV": {"r²SCAN": 3.62, "HSE06": 3.64, "PBEsol": 3.37}, "initial-state_part_in_r²SCAN_eV": 2.13, "final-state_part_in_r²SCAN_eV": 1.49}], "in_r²SCAN": {"bader_charge_without_and_with_the_hole_e": [-1.32, null], "correction_for_the_hole's_images_already_included_eV": 2.46}}], "agreement_of_the_functionals": {"shifts_whose_sign_they_agree_on": 2, "shifts_whose_sign_they_disagree_on": 0, "other_shifts_within_0.1_eV_of_zero_in_one_or_more": 1, "their_mean_span": "0.11 eV, or 5% of the shifts' mean size"}, "clean_face's_top_atoms'_binding_energies_in_r²SCAN_eV": ["O bonded to H and Ga, 0.2 Å deep: 536.30", "O bonded to H and Ga, 0.6 Å deep: 536.90", "Ga bonded to 4 O, 1.6 Å deep: 1122.52", "O bonded to H and 2 Ga, 1.7 Å deep: 536.92", "Ga bonded to 5 O, 1.9 Å deep: 1122.60", "Ga bonded to 6 O, 3.2 Å deep: 1122.49", "O bonded to 3 Ga, 1.9 Å deep: 535.66", "O bonded to 4 Ga, 3.3 Å deep: 535.92", "Ga bonded to 4 O, 3.4 Å deep: 1122.70"], "structure": {"about": "In Å, with z along the outward normal. The atoms with lines are numbered, and the rest of the species and the slab's nearest atoms follow.", "cell_ang": [[11.595, 0.0, 0.0], [-2.913, 11.854, 0.0], [0.0, 0.0, 22.0]], "atoms": ["Br1 0.00 0.00 0.00", "Ga2 1.61 -0.02 -2.10", "O3 -3.16 0.23 -0.56", "H -2.98 1.16 -0.37", "H -2.27 -0.18 -0.47", "O 1.31 -1.90 -2.23", "O 3.15 0.02 -0.98", "O 2.72 0.02 -3.70", "O 1.35 1.95 -2.11", "Ga -4.18 0.03 -2.32", "O 0.13 -0.11 -3.63", "H -0.73 1.65 -1.57", "H 2.90 -0.01 -0.04", "H -0.94 -1.87 -1.33", "H -3.90 2.46 -1.48", "H 1.87 2.46 -1.42", "O -4.45 1.92 -2.13", "H 3.96 1.47 -1.46", "O -4.47 -1.80 -2.14", "H 4.19 -1.23 -1.61", "O -1.41 1.93 -2.21", "Ga -0.06 -2.12 -3.57", "Ga 1.49 0.04 -5.18", "Ga 2.74 -3.00 -1.99", "O -1.45 -1.97 -2.15", "O -3.04 0.02 -3.77", "O -2.85 3.44 -0.78"]}, "run_times": ["the ground state of a slab in VASP, in PBEsol and then r²SCAN and then HSE06, with its answer to a field (170 atoms): 4,422 s on 16 vCPUs (AMD EPYC).", "a core hole of a slab in VASP, in PBEsol and then r²SCAN and then HSE06, 3 runs (170 atoms): 2,125 to 3,424 s each on 16 vCPUs (AMD EPYC)."]}